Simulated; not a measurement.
{"formula": "Sc4AuC2Sb", "space_group": "P-6m2", "property": "Bader charges", "method": {"name": "r²SCAN, with Bader's analysis of the density", "program": "our DFT code", "known_error": "In our tests on over 100 crystals, our DFT code's and VASP's mean charges of an element differed by 0.01 e in the median, and by about 0.3 e at most, in perchlorates, where our DFT code's match a calculation with all the electrons."}, "notes": ["A Bader charge is not an oxidation state: in a salt it's usually smaller, and in an alloy it also counts how the atoms share the space.", "Our own script averages the atoms' charges, and gives any maximum of the density on a bond between two like atoms of a non-metal or metalloid to those atoms.", "Electrons between the atoms, as in an electride, count as an atom's unless the density has a maximum there.", "The values leave out spin–orbit coupling.", "The remaining notes are on the crystal's structure and ground state.", "r²SCAN can give a metal moments that are too large, or that the real one lacks, and can choose the wrong order."], "caution": "The crystal's structure or ground state is in some doubt; see the notes after the results.", "structure": {"cell": {"a": 3.409, "c": 13.816}, "sites": [["Sc", "2g", 0, 0, 0.3276], ["Sc", "2h", "1/3", "2/3", 0.1537], ["Au", "1a", 0, 0, 0], ["C", "2i", "2/3", "1/3", 0.2428], ["Sb", "1d", "1/3", "2/3", 0.5]], "relaxed_in": "r²SCAN", "starting_structure": "a calculated one from the Open Quantum Materials Database"}, "values": {"mean_charges_e": {"Sc": 1.67, "Au": -1.2, "C": -2.23, "Sb": -1.02}, "mean_basin_volumes_Å3": {"Sc": 10.5, "Au": 28.5, "C": 18.2, "Sb": 32.1}}, "ground_state": {"method": "r²SCAN", "program": "our DFT code", "energy_above_hull_meV_per_atom": 34, "magnetic_order": "ferromagnetic", "kind_of_order_is_decided_in_this_method": false}, "notes_on_the_results": {"notes": ["The remaining notes are on the crystal's structure and ground state.", "The magnetic order is undecided, since a rougher run with opposed spins, which are slight within the atomic spheres, ended near or below parallel spins and wasn't followed up."]}, "run_times": {"this_property": ["Our DFT code, r²SCAN single point with Bader charges (8 atoms, 900 k-points, spin-polarised): 83 s on 4 vCPUs (AMD EPYC)."]}}